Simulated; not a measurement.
{"formula": "Pd8PtGe2", "space_group": "C2/m", "property": "plasma frequency and Fermi velocity", "method": {"name": "r²SCAN", "program": "The DFT code and BoltzTraP2 26.3.1", "known_error": "In our tests on 28 metals, its plasma frequencies missed the measured ones by 13% in the median and were mostly too high, most of all in the magnets Fe and FeSn, at 1.7 and 2.6 times the measured."}, "notes": ["BoltzTraP2 interpolated the bands from 7082 irreducible k-points. The sums over the Fermi surface are at 300 K, without spin–orbit coupling. The plasma frequency is Drude's, unscreened. All electrons are taken to have one mean free path λ, which isn't calculated. Correlations that make electrons heavier are left out."], "values": {"plasma_frequency_eV": 4.11, "rms_fermi_velocity_1e5_m_per_s": 4.32, "resistivity_times_mean_free_path_1e-16_ohm_m2": 14.2, "lowest_plasma_frequency_eV": 3.51, "highest_plasma_frequency_eV": 4.4, "resistivity_times_mean_free_path_along_best_axis_1e-16_ohm_m2": 12.3, "resistivity_times_mean_free_path_along_worst_axis_1e-16_ohm_m2": 17.6}, "structure": {"cell": {"a": 13.974, "b": 4.01, "c": 6.406, "beta": 113.07}, "sites": [["Pd", "4i", 0.1013, 0, 0.4692], ["Pd", "4i", 0.1761, 0, 0.9347], ["Pd", "4i", 0.3343, 0, 0.7545], ["Pd", "4i", 0.4626, 0, 0.2585], ["Pt", "2a", 0, 0, 0], ["Ge", "4i", 0.299, 0, 0.3286]], "relaxed_in": "r²SCAN", "starting_structure": "a calculated one from the Alexandria database"}, "ground_state": {"method": "r²SCAN", "program": "dft", "energy_above_hull_meV_per_atom": 35, "magnetic_order": "none"}, "notes_on_the_results": {"notes": ["The plasma frequency is 4.40 eV along b, 4.34 at 21° from [101] and 3.51 at 22° from [10−1], with a root mean square of 4.11. On their own k-mesh, these sums have 0.52 states per eV and atom at the Fermi level.", "The resistivity times λ is 12.3 × 10⁻¹⁶ Ω m² along b, 13.6 at 11° from the normal to the bc plane and 17.6 at 11° from c, with a harmonic mean of 14.2."]}, "run_times": {"this_property": ["r²SCAN single point with band energies, 18 runs (11 atoms, 288 k-points): from 12 s (bands at 121 k-points) to 34 s (bands at 914 k-points) on 16 vCPUs (AMD EPYC), summing to 7.8 min.", "BoltzTraP2, band interpolation and Boltzmann transport, 4 runs (11 atoms): from 5 s (7 bands, 121 irreducible k-points) to 41 s (8 bands, 2,576 irreducible k-points) on 4 vCPUs (AMD EPYC), summing to 63 s.", "BoltzTraP2, band interpolation and Boltzmann transport (11 atoms, 8 bands, 7,082 irreducible k-points): 2.2 min on 32 vCPUs (AMD EPYC).", "Together these used 3.3 vCPU-hours."]}}